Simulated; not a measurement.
{"formula": "SrNi3Ge2", "space_group": "P6_3/mmc", "property": "optical response and colour of a metal", "method": {"name": "r²SCAN", "program": "dft", "known_error": "In our tests on 21 metals, its reflectance near 633 nm missed the measured one by 4 percentage points in the median, but by 19 to 28 in copper, TiN and AuAl₂, and in an earlier test by 38 in VN."}, "notes": ["The spectrum is that of independent particles, without local fields or spin–orbit coupling. The free electrons' damping isn't calculated, but taken as 0.1 eV. The transitions between bands are smeared by 0.1 eV, and their lifetimes, which would smooth peaks and dips, are left out.", "A reflectance is a flat surface's at normal incidence, and the colour is that of its mirror reflection in daylight. They and ε are means over polarisations. The film is free-standing and has that mean ε, and the sunlight is AM1.5G. The sphere is far smaller than the wavelength, and a value for a range is a mean over photon energy.", "The lowest plasmon is taken as the first energy at which ε₁ rises through zero with an ε₂ under 2, or under 5 if that zero is sharp. The strongest peak of energy loss can lie far higher. Over 8 eV ε₁ often grazes zero, so the plasmon can be many eV wide, and another zero could have counted. Its energy hasn't been tested against measurement."], "structure": {"cell": {"a": 4.017, "c": 14.233}, "sites": [["Sr", "2b", 0, 0, 0.25], ["Ni", "2a", 0, 0, 0], ["Ni", "4f", "1/3", "2/3", 0.0709], ["Ge", "4f", "1/3", "2/3", 0.595]], "relaxed_in": "r²SCAN", "starting_structure": "a calculated one from the Materials Project"}, "values": {"unscreened_plasma_energy_of_free_electrons_eV": 4.85, "least_unscreened_plasma_energy_over_polarisations_eV": 1.22, "polarisation_of_plasmon_and_onset": "across c", "lowest_plasmon_eV": 14.69, "interband_onset_eV": null, "reflectance_percent": {"450 nm": 40, "550 nm": 47, "633 nm": 54, "650 nm": 56}, "permittivity_at_633_nm": {"ε1": -2.8, "ε2": 10}, "interband_ε2": {"0.5 eV": 28, "0.75 eV": 18, "1 eV": 16, "1.25 eV": 13, "1.5 eV": 13, "2 eV": 9.8, "3 eV": 7.8, "5 eV": 7.2}, "plasmonic_quality_−ε1/ε2_at_633_nm": 0.27, "colour_CIELAB": {"L*": 75, "a*": 3, "b*": 9, "C*": 10}, "sunlight_absorbed_by_an_opaque_piece_percent": 43, "daylight_through_a_10_nm_film_percent": 42, "width_of_hyperbolic_range_eV": 0.31, "absorption_of_a_small_sphere_in_water_um2_per_um3": {"400 to 700 nm": 26, "700 to 1350 nm": 5.6}, "mean_interband_ε2_from_800_to_2500_nm": 17}, "ground_state": {"method": "r²SCAN", "program": "dft", "energy_above_hull_meV_per_atom": 4, "magnetic_order": "none"}, "notes_on_the_results": {"notes": ["The free electrons' plasma energy is 4.85 eV (5.9 across c and 1.2 along c). The plasmon is given for light polarised across c, where the crystal conducts best. That polarisation's ε₁ first rises through zero at 3.25 eV, but with an ε₂ of 6.9 that is too damped to count as a plasmon. The lowest zero that is sharp, or has little loss, is the plasmon at 14.69 eV.", "Up to 8 eV, the mean ε₂ of the transitions between bands has a local peak of 7.2 at 5.0 eV. For light polarised across c, the ε₂ of the transitions between bands is already over 1 at 0.3 eV, the lowest energy that is looked at, so no onset is given. A clear window, in which it stays under 1 just above the plasmon, is looked for only where the plasmon lies under 5 eV.", "At 633 nm, by axis, ε is −6.6 + 8.9i across c and 4.7 + 13i along c. Depending on the polarisation, it reflects 60% across c and 42% along c, a contrast of 18 points.", "The absorption of a small sphere of it in water has no strong, clear peak between 0.5 and 5 eV, but rises to 53 μm² per μm³ by 5 eV. The sphere's plasmon needs ε₁ near −3.5 and a small ε₂.", "From 1.10 eV to 1.41 eV the crystal is hyperbolic: ε₁ is negative for one polarisation and positive for another, and in both larger in size than ε₂. The loss matters least at 1.28 eV, where ε is −21 + 14i across c and 15 + 12i along c. Its lower end is set by the positive ε₁, and just beyond it ε is 12 + 12i along c. Its upper end is set by the positive ε₁, and just beyond it ε is 16 + 17i along c."]}, "run_times": {"this_property": ["r²SCAN single point with independent-particle optics (12 atoms, 363 k-points, 100 empty bands): 41 min on 4 vCPUs (AMD EPYC)."]}}